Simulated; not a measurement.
{"material": "A free film of monoclinic (P2₁/c) HfO2 with (-101) faces, 8 layers of cations thick, at its crystal's own lattice, with 1 × (HF taken up) on each face of the cell", "series": ["A free film of monoclinic (P2₁/c) HfO2 with (-101) faces, 8 layers of cations thick, at its crystal's own lattice, with both faces ended alike. What changes is the ending.", "A free film of HfO2 with faces that come from the fluorite cube's {110}, 8 layers of cations thick, at its crystal's own lattice, with 1 × (HF taken up) on each face of the cell. What changes is the phase and its face.", "A free film of a compound in the phase monoclinic (P2₁/c) with (-101) faces, 8 layers of cations thick, at its crystal's own lattice, with 1 × (HF taken up) on each face of the cell. What changes is the compound.", "A free film of monoclinic (P2₁/c) HfO2 with (-101) faces, 8 layers of cations thick, at its crystal's own lattice, with n × (HF taken up) on each face of the cell. What changes is the number n."], "method": "Plane-wave PAW DFT in VASP 6.6.1, with static nuclei and a 600 eV cutoff, on a neutral periodic film of Hf16O32H2F2 with 14 Å of vacuum and a dipole correction. It was cut from the crystal's r²SCAN+rVV10 structure (indexed on a cell of 5.087, 5.183 and 5.249 Å at 90.0°, 99.3° and 90.0°), with a face of 5.183 × 6.693 Å at 90.0°. Energies are on a 2×1 k-mesh that is shifted off Γ. Levels are on a 2×2 one with Γ, which can miss a band's edge, and so are HSE06's energies, as differences from r²SCAN+rVV10's. One-shot HSE06 is HSE06's energy and levels on r²SCAN+rVV10's orbitals, without self-consistency. There is no vibrational energy, substrate or electrode. The learned potential PET-MAD, with an electrostatic term of ours, relaxed 610 arrangements of a face on 2 cuts of the crystal, with the inside held, and then 49 whole films. With its steps, r²SCAN+rVV10 relaxed 1 structure. No larger cell was searched, and no other phase unless the film fell into it. Every atom was free, with no symmetry. The other functionals' values are single points on that structure and on its crystal's. By our own marks, a film keeps its phase if at most a twentieth of its middle layers' bonds break, as few are new, and as vectors they lie within 0.42 Å of the crystal's on average. A bond that moves by over 1.2 Å counts as broken.", "known_errors": ["We have no measured energy for this sort of ending.", "The crystals' ionisation energies in HSE06, one-shot or self-consistent, against 9 from photoemission on oxides and GaN: 7% off on average (our mark is 10%), and 3 are too large in size; the changes between them are 71% off (mark 50%), and 24 of 27 go the right way. This missed our marks.", "A search with twice the effort, from another seed, found a lower form, by over 0.02 J/m², in 3 of 34 films with an ending or moved ions that keep their phase. The largest gain was 0.09 J/m², or 8% of their mean surface energy.", "The records give the forms so found, but a film with no such start may have missed as much.", "With hydrogen on the faces, the levels depend on which of several nearly tied arrangements is lowest. In 33 of our first 94 watered films with several forms, those within 0.1 eV of each other differed by over 0.5 eV in the vacuum's step, and by up to 1.9 eV, or 30% of an ionisation energy.", "In PBEsol, Quantum ESPRESSO's energies for each area differ from VASP's by 1.1% on average, in 82 of our bare films.", "On average over the 348 of our bare HfO2 films that had both, one-shot HSE06 differs from self-consistent HSE06 by 0.3% in the energy for each area, +0.05 eV (+0.6%) in the ionisation energy and +0.13 eV (+2.5%) in the gap.", "Another code, our DFT code, with its own PAW files, puts the polar, antipolar and tetragonal crystals' r²SCAN+rVV10 energies over the monoclinic's within 2.1 meV per cation of VASP's, and within 3.5%."], "thickness_at_the_crystal's_density_nm": 1.57, "r²SCAN+rVV10_phase": "Of the 78 bonds that its middle has as cut, it has broken 0, and it has made 0 new. As vectors they lie 0.06 Å from the crystal's. The coordination there is 6.7. So it keeps its phase.", "energies": {"about": "The film's energy over that of its crystal and the gases, for the area of its two faces, so it's their mean. The cell takes up 2 HF, as free molecules at 0 K.", "surface_energy_J_per_m2": {"r²SCAN+rVV10": 0.636, "r²SCAN": 0.414, "PBEsol": 0.389, "LDA": 0.511, "one-shot HSE06": 0.317, "HSE06": 0.312, "spread_as_percent_of_the_main_value": 51}, "the_compound's_usual_phase": "monoclinic (P2₁/c)", "the_film's_energy_over_that_phase's_crystal_and_the_gases_meV_per_cation": {"r²SCAN+rVV10": 172.1, "r²SCAN": 111.9, "PBEsol": 105.3, "LDA": 138.4, "one-shot HSE06": 85.7, "HSE06": 84.3}, "coverage": "2.88 × (HF taken up) per nm²", "energy_of_the_change_from_the_bare_film_eV": {"for": "each (HF taken up)", "r²SCAN+rVV10": -2.63, "r²SCAN": -2.602, "PBEsol": -2.396, "LDA": -2.603, "one-shot HSE06": -2.503, "HSE06": -2.502, "methods_agree_on_the_sign": "yes"}}, "r²SCAN+rVV10_stress": {"about": "The film's stress beyond its crystal's, as the mean of its two faces. It's positive where a face would shrink, and x is along the cell's first axis.", "surface_stress_N_per_m": {"xx": 0.38, "yy": 2.43, "xy": 0.01}}, "levels_eV": {"the_top's_vacuum_over_the_bottom's": {"r²SCAN+rVV10": -0.01, "r²SCAN": -0.01, "PBEsol": -0.01, "LDA": -0.01, "HSE06": 0.0}, "about_the_edges": "Against the vacuum beside each face. The film's own edges are its last filled and first empty levels, wherever in the film they lie. The crystal's edges are those of the bulk, placed by the mean potential at the middle layers' cations, so they leave out surface states and confinement.", "the_film's_own_edges": {"r²SCAN+rVV10": {"top": {"ionisation_energy": 7.69, "electron_affinity": 2.99}, "bottom": {"ionisation_energy": 7.69, "electron_affinity": 2.99}, "gap": 4.7}, "one-shot HSE06": {"top": {"ionisation_energy": 8.42, "electron_affinity": 2.52}, "bottom": {"ionisation_energy": 8.43, "electron_affinity": 2.52}, "gap": 5.9}, "HSE06": {"top": {"ionisation_energy": 8.46, "electron_affinity": 2.66}, "bottom": {"ionisation_energy": 8.47, "electron_affinity": 2.66}, "gap": 5.81}}, "the_crystal's_edges": {"r²SCAN+rVV10": {"top": {"ionisation_energy": 7.67, "electron_affinity": 3.12}, "bottom": {"ionisation_energy": 7.68, "electron_affinity": 3.12}, "gap": 4.55}, "one-shot HSE06": {"top": {"ionisation_energy": 8.41, "electron_affinity": 2.66}, "bottom": {"ionisation_energy": 8.41, "electron_affinity": 2.66}, "gap": 5.76}, "HSE06": {"top": {"ionisation_energy": 8.46, "electron_affinity": 2.8}, "bottom": {"ionisation_energy": 8.46, "electron_affinity": 2.8}, "gap": 5.66}}, "change_in_the_crystal's_ionisation_energy_from_the_bare_film_as_the_faces'_mean": {"r²SCAN+rVV10": 0.63, "one-shot HSE06": 0.63, "HSE06": 0.72, "methods_agree_on_the_sign": "yes"}}, "r²SCAN+rVV10_structure": {"about": "Coordinations are Hoppe's effective ones, with their weighted bond lengths. An anion's charge is Bader's, with its hydrogens'. A face's anions are those down to 1.2 Å under its outer layer of cations.", "space_group_within_0.05_A": "P2_1", "its_cut_leaves_two_like_faces": true, "the_crystal": {"coordination": 6.8, "bond_A": 2.125, "bader_charge_e": 2.65, "anions": ["4 O on 3 cations at 2.08 Å, -1.30 e", "4 O on 4 cations at 2.19 Å, -1.35 e"]}, "layers_of_cations_from_the_top": {"coordination": [5.7, 6.7, 6.7, 6.8, 6.8, 6.7, 6.7, 5.7], "bond_A": [2.075, 2.125, 2.126, 2.125, 2.125, 2.126, 2.125, 2.075], "bader_charge_e": [2.65, 2.66, 2.65, 2.65, 2.65, 2.65, 2.66, 2.65]}, "spacings_between_them_A": [1.856, 2.04, 1.976, 1.968, 1.976, 2.039, 1.857], "their_changes_from_the_crystal's_percent": [-5.7, 3.6, 0.4, 0.0, 0.4, 3.6, -5.7], "each_face's_anions_and_any_foreign_ones_inside": {"top": ["1 F on 1 cation at 1.92 Å, -0.71 e", "4 O on 3 cations at 2.09 Å, -1.30 e", "1 OH on 2 cations at 2.18 Å, -0.67 e"], "bottom": ["1 F on 1 cation at 1.92 Å, -0.71 e", "4 O on 3 cations at 2.09 Å, -1.30 e", "1 OH on 2 cations at 2.18 Å, -0.67 e"]}, "cell_A": [[5.183, 0.0, 0.0], [0.0, 6.693, 0.0], [0.0, 0.0, 32.2]], "fractional_positions": {"F": "0.9610 0.1444 0.7820; 0.4601 0.3658 0.2180", "H": "0.7960 0.7648 0.7720; 0.2973 0.7466 0.2279", "O": "0.8926 0.7896 0.7470; 0.7671 0.3804 0.7167; 0.2429 0.3282 0.7101; 0.2005 0.8851 0.6937; 0.6837 0.0524 0.6814; 0.7515 0.6438 0.6581; 0.2651 0.5750 0.6482; 0.3251 0.1492 0.6283; 0.8313 0.3204 0.6198; 0.7572 0.9010 0.5961; 0.2420 0.8321 0.5881; 0.1674 0.4125 0.5642; 0.6656 0.5781 0.5582; 0.7419 0.1615 0.5349; 0.2575 0.0908 0.5268; 0.3338 0.6736 0.5027; 0.8339 0.8379 0.4973; 0.7574 0.4207 0.4732; 0.2420 0.3499 0.4651; 0.1655 0.9334 0.4418; 0.6673 0.0989 0.4358; 0.7419 0.6794 0.4119; 0.2573 0.6105 0.4039; 0.3314 0.1911 0.3802; 0.8254 0.3622 0.3718; 0.7650 0.9365 0.3518; 0.2515 0.8675 0.3420; 0.1832 0.4590 0.3185; 0.6999 0.6261 0.3064; 0.7427 0.1832 0.2899; 0.2670 0.1308 0.2834; 0.3936 0.7216 0.2529", "Hf": "0.9739 0.1044 0.7231; 0.0311 0.5919 0.7027; 0.5412 0.3435 0.6647; 0.4599 0.8667 0.6458; 0.9588 0.6058 0.5995; 0.0405 0.1255 0.5843; 0.5405 0.8672 0.5392; 0.4589 0.3844 0.5219; 0.9589 0.1270 0.4781; 0.0405 0.6443 0.4608; 0.5405 0.3860 0.4157; 0.4588 0.9056 0.4005; 0.9599 0.6446 0.3542; 0.0411 0.1679 0.3353; 0.5311 0.9193 0.2973; 0.4737 0.4067 0.2769"}}, "run_times": ["a crystal's r²SCAN+rVV10 relaxation in VASP, with steps from PET-MAD (12 atoms): 473 s on 16 vCPUs (AMD EPYC).", "a search of the faces with the learned potential PET-MAD, 7 runs (48 to 52 atoms): 101 to 242 s each on 16 vCPUs (AMD EPYC, Intel Xeon).", "a film's r²SCAN+rVV10 relaxation in VASP, with steps from PET-MAD, 2 runs (48 to 52 atoms): 478 to 742 s each on 16 vCPUs (AMD EPYC).", "relaxations with the learned potential PET-MAD, 4 runs (48 to 52 atoms): 27 to 50 s each on 8 vCPUs (AMD EPYC, Intel Xeon).", "a film's single points in VASP, in r²SCAN+rVV10, r²SCAN, PBEsol and the LDA, with Bader's charges by critic2, 2 runs (48 to 52 atoms): 663 to 1,381 s each on 16 vCPUs (AMD EPYC).", "a film's one-shot HSE06 single point in VASP, after one in r²SCAN+rVV10, 2 runs (48 to 52 atoms): 652 to 695 s each on 16 vCPUs (AMD EPYC).", "a film's HSE06 single point in VASP, after one in r²SCAN+rVV10, 2 runs (48 to 52 atoms): 3,575 to 3,932 s each on 32 vCPUs (AMD EPYC).", "a crystal's single points in VASP, in r²SCAN+rVV10, r²SCAN, PBEsol and the LDA, with Bader's charges by critic2 (12 atoms): 165 s on 8 vCPUs (Intel Xeon).", "a crystal's one-shot HSE06 single point in VASP, after one in r²SCAN+rVV10, 2 runs (12 atoms): 103 to 135 s each on 8 vCPUs (AMD EPYC, Intel Xeon).", "a crystal's HSE06 single point in VASP, after one in r²SCAN+rVV10 (12 atoms): 998 s on 16 vCPUs (AMD EPYC).", "a crystal's single points in VASP, in r²SCAN+rVV10, r²SCAN, PBEsol and the LDA, with Bader's charges by critic2 (12 atoms): 176 s on 16 vCPUs (AMD EPYC).", "a crystal's HSE06 single point in VASP, after one in r²SCAN+rVV10 (12 atoms): 583 s on 32 vCPUs (AMD EPYC).", "a molecule's r²SCAN+rVV10 relaxation in VASP, and its single points in the other functionals (2 atoms): 496 s on 16 vCPUs (AMD EPYC)."]}